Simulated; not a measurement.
{"formula": "KBaCuBr4", "space_group": "P2_1/m", "property": "Bader charges", "method": {"name": "r²SCAN+rVV10, with Bader's analysis of the density", "program": "our DFT code", "known_error": "In our tests on over 100 crystals, our DFT code's and VASP's mean charges of an element differed by 0.01 e in the median, and by about 0.3 e at most, in perchlorates, where our DFT code's match a calculation with all the electrons."}, "notes": ["A Bader charge is not an oxidation state: in a salt it's usually smaller, and in an alloy it also counts how the atoms share the space.", "Our own script averages the atoms' charges, and gives any maximum of the density on a bond between two like atoms of a non-metal or metalloid to those atoms.", "The remaining notes are on the crystal's structure and ground state.", "r²SCAN binds monovalent Cu in halides too weakly against divalent Cu and the metal, by 0.3 to 0.5 eV for each Cu atom in our tests against measurement. So it makes the real CuCl, CuBr and CuI unstable, and halides with less Cu too stable.", "r²SCAN+rVV10 puts Cu's and Ag's filled d levels too high, so such a compound's gap is typically 1 to 2 eV too narrow, and can close."], "structure": {"cell": {"a": 7.044, "b": 7.207, "c": 9.017, "beta": 108.44}, "sites": [["K", "2e", 0.2461, 0.25, 0.4373], ["Ba", "2e", 0.2664, 0.25, 0.9428], ["Cu", "2e", 0.7298, 0.25, 0.8064], ["Br", "2e", 0.9021, 0.25, 0.0869], ["Br", "2e", 0.9099, 0.25, 0.6209], ["Br", "4f", 0.488, 0.507, 0.7499]], "relaxed_in": "r²SCAN+rVV10", "starting_structure": "a calculated one from the Alexandria database"}, "values": {"mean_charges_e": {"K": 0.86, "Ba": 1.55, "Cu": 0.48, "Br": -0.72}, "mean_basin_volumes_Å3": {"K": 22.2, "Ba": 27.0, "Cu": 15.2, "Br": 38.2}}, "ground_state": {"method": "r²SCAN+rVV10", "program": "our DFT code", "energy_above_hull_meV_per_atom": 29, "magnetic_order": "none"}, "run_times": {"this_property": ["Our DFT code, r²SCAN+rVV10 single point with Bader charges (14 atoms, 100 k-points): 11 s on 16 vCPUs (Intel Xeon)."]}}